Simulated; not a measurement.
{"material": "Fm-3m TiN(100) on P-3m1 Sb₂Te(0001)", "family": "joints between two conductors", "design": {"substrate": "Sb2Te", "film": "TiN", "fit": 1}, "method": "One abrupt interface between two stoichiometric slabs in vacuum, at 0 K, with the film strained to the substrate. Indices are on the axes of each space group's standard setting. Each crystal was relaxed beforehand in r²SCAN+rVV10 in VASP. The learned potential PET-MAD ranked its faces and endings, and with D3 chose the arrangement, and but for magnetic metals and some other magnets set the film's thinning and inner displacements and each slab's far face, which DFT holds as they are. r²SCAN+rVV10 in our DFT code (PAW, 480 eV, dipole correction) relaxed up to 6 Å on each side of the interface, and the same atoms of each slab alone, for up to three pairs of endings. The values are those of the pair with the highest work of separation less the cost of its two cuts, which is the potential's less what the bare slabs gain in DFT.", "check_against_measurements": {"summary": "The works were compared with published values for 30 pairs. The 6 pairs of solid elements, whose values rest on estimated surface energies, were 0.27 J/m² off (root mean square), but the 24 of a metal on a carbide, nitride or boride, mostly measured as liquid drops and then raised by 28% (the median by which the solid metals' calculated surface energies exceed their liquids' measured surface tensions), were 1.3 J/m² too high on average, and their differences hardly beat predicting none (1.15 against 1.26 J/m²). The work functions of 41 faces, nearly all of elements, were 0.31 eV off, and 0.11 eV too low on average. Works between other compounds, and the distance, are unchecked. About a fifth of the library was added after this comparison: most of its magnets, ordered alloys and semimetals, every crystal of over 24 atoms, and those with Pr, Nd or a noble gas.", "properties": {"work of separation": {"bar": "missed, with an error in a change of 1.18 J/m², against a bar of 0.45 and 1.44 for predicting no change", "least_change_taken_as_resolved": "1.45 J/m²"}, "contact potential": {"bar": "missed, with an error in a change of 0.41 eV, against a bar of 0.30 and 0.82 for predicting no change", "least_change_taken_as_resolved": "0.45 eV"}}}, "warnings": ["Nothing tests how far the two crystals would react in time, or whether this interface could be grown. Other faces, endings or oxygen contents can give very different values."], "caution": "Some of these results are doubtful; see the notes after them.", "substrate": {"formula": "Sb2Te", "space_group": "P-3m1", "lattice_lengths_A": [4.316, 4.316, 17.768], "face": "(0001)", "cells_in_the_ending": 1, "outer_planes_before_relaxing": "Sb, Sb at 1.5 Å", "on_the_relaxed_bare_face": "each element's outermost atom lies at a depth of 0.0 Å for Sb and 7.9 Å for Te", "bare_work_function_eV": 4.35}, "film": {"formula": "TiN", "space_group": "Fm-3m", "lattice_lengths_A": [4.233, 4.233, 4.233], "face": "(100)", "cells_in_the_ending": 1, "outer_planes_before_relaxing": "TiN, TiN at 2.1 Å", "on_the_relaxed_bare_face": "each element's outermost atom lies at a depth of 0.0 Å for N and 0.2 Å for Ti", "note": "The lattice lengths are the unstrained crystal's, and the bare levels the strained film's.", "bare_work_function_eV": 2.83}, "fit": "9 cells of TiN(100) on 5 of Sb₂Te(0001), with [001] along [11-20], in 80.7 Å² and 153 atoms; the film is strained by +2.0% and −1.9% in the plane and +0.2% along its normal", "values": {"work_of_separation_J_per_m2": 0.63, "shortest_distance_across_A": 3.02, "contact_potential_eV": -1.51}, "standard_errors": {"work_of_separation_J_per_m2": 0.01, "contact_potential_eV": 0.09, "shortest_distance_across_A": 0.01}, "definitions": {"work_of_separation_J_per_m2": "The energy to part the interface into two relaxed slabs, with the film still strained.", "shortest_distance_across_A": "The shortest distance between an atom of the substrate and one of the film.", "contact_potential_eV": "The film's work function less the substrate's, on the bare faces that join.", "standard_errors": "Rough allowances for tied endings, a field in a slab, charge in r²SCAN's bands or a semimetal's gap on the k-mesh. They aren't statistical, and leave out the method's own error."}, "search": ["the learned potential PET-MAD, with D3's dispersion, relaxed 32 placings of 2 pairs of endings, and has a work of separation of 0.75 J/m² for this one", "Sb₂Te ends, before relaxing and in one cell of its face, in Sb, Sb at 1.5 Å", "TiN ends, before relaxing and in one cell of its face, in TiN, TiN at 2.1 Å"], "other_endings": ["in the same DFT with Sb₂Te ending in Te, Sb at 1.7 Å, which ranks 0.01 J/m² behind: contact potential −1.57 eV and work of separation 0.62 J/m², with a bare work function of 4.40 eV for Sb₂Te and Ti–Te nearest across (its joined cell's furthest atom, of Te, moved 0.20 Å)", "another pair of endings ties with the first, in this ranking or in the potential's alone, so its values could have come first"], "bonding": "shortest distance across 3.02 Å (Ti–Sb, the film's atom first); contacts within 1.17 times their covalent radii and 0.7 Å of both atoms' shortest: Ti–Sb 5.0 per nm² at 3.02–3.12 Å", "structure": {"cell_A": [[4.316, 0.0, 0.0], [-2.158, 18.688, 0.0], [0.0, 0.0, 43.2]], "symbols": "Te Sb Te Sb Te Sb Sb Sb Sb Te Sb Te Sb Te Sb Sb Sb Sb Te Sb Te Sb Te Sb Sb Sb Sb Te Sb Te Sb Te Sb Sb Sb Sb Te Sb Te Sb Te Sb Sb Sb Sb Ti N Ti N Ti N Ti N Ti N Ti N Ti N Ti N Ti N Ti N Ti N Ti N Ti N Ti N Ti N Ti N Ti N Ti N Ti N Ti N Ti N Ti N Ti N Ti N Ti N Ti N Ti N Ti N Ti N Ti N Ti N Ti N Ti N Ti N Ti N Ti N Ti N Ti N Ti N Ti N Ti N Ti N Ti N Ti N Ti N Ti N Ti N Ti N Ti N Ti N Ti N Ti N Ti N Ti N", "substrate_atoms": 45, "positions_from_the_learned_potential_A": [[0.0, 2.49, 7.26], [2.16, 1.25, 8.94], [0.0, 0.0, 10.9], [0.0, 2.49, 12.82], [2.16, 1.25, 14.51], [0.0, 0.0, 17.06], [-0.0, 2.51, 18.57], [2.16, 1.29, 20.76], [0.0, 0.17, 22.36], [2.16, 6.23, 7.26], [0.0, 4.99, 8.94], [2.16, 3.74, 10.9], [2.16, 6.23, 12.82], [0.0, 4.98, 14.51], [2.16, 3.74, 17.06], [2.16, 6.23, 18.58], [0.0, 5.0, 20.88], [2.17, 3.69, 22.35], [0.0, 9.97, 7.26], [2.16, 8.73, 8.94], [0.0, 7.48, 10.9], [0.0, 9.97, 12.82], [2.16, 8.72, 14.51], [0.0, 7.48, 17.06], [-0.0, 9.96, 18.55], [2.15, 8.72, 20.72], [-0.01, 7.58, 22.3], [2.16, 13.71, 7.26], [0.0, 12.46, 8.94], [2.16, 11.21, 10.9], [2.16, 13.7, 12.82], [0.0, 12.46, 14.51], [2.16, 11.21, 17.06], [2.16, 13.72, 18.59], [0.01, 12.39, 20.73], [2.16, 11.19, 22.28], [0.0, 17.44, 7.26], [2.16, 16.2, 8.94], [0.0, 14.95, 10.9], [0.0, 17.44, 12.82], [2.16, 16.2, 14.51], [0.0, 14.95, 17.06], [-0.0, 17.43, 18.6], [2.17, 16.14, 21.02], [0.01, 14.7, 22.41], [2.18, 17.76, 35.75], [0.02, 17.77, 35.94], [0.02, 17.77, 33.75], [2.18, 17.76, 33.77], [2.18, 17.77, 31.67], [0.02, 17.77, 31.64], [0.02, 17.77, 29.53], [2.18, 17.77, 29.57], [2.17, 17.77, 27.46], [0.02, 17.77, 27.43], [0.02, 17.77, 25.45], [2.17, 17.74, 25.34], [0.02, 3.23, 35.75], [2.18, 3.23, 35.94], [2.18, 3.23, 33.75], [0.02, 3.23, 33.77], [0.02, 3.23, 31.67], [2.18, 3.23, 31.64], [2.17, 3.23, 29.51], [0.02, 3.23, 29.55], [0.02, 3.21, 27.42], [2.17, 3.23, 27.39], [2.17, 3.24, 25.33], [0.02, 3.23, 25.27], [2.18, 1.15, 35.75], [0.02, 1.16, 35.94], [0.02, 1.15, 33.75], [2.18, 1.15, 33.77], [2.18, 1.16, 31.67], [0.02, 1.16, 31.64], [0.02, 1.16, 29.51], [2.18, 1.16, 29.56], [2.17, 1.17, 27.42], [0.02, 1.15, 27.4], [0.02, 1.13, 25.35], [2.17, 1.15, 25.28], [0.02, 7.38, 35.75], [2.18, 7.38, 35.94], [2.18, 7.38, 33.75], [0.02, 7.38, 33.77], [0.02, 7.39, 31.67], [2.18, 7.38, 31.64], [2.17, 7.38, 29.53], [0.02, 7.38, 29.57], [0.02, 7.38, 27.47], [2.18, 7.38, 27.44], [2.18, 7.38, 25.45], [0.02, 7.37, 25.37], [2.18, 5.31, 35.75], [0.02, 5.31, 35.94], [0.02, 5.31, 33.75], [2.18, 5.31, 33.77], [2.18, 5.31, 31.67], [0.02, 5.31, 31.64], [0.02, 5.3, 29.52], [2.18, 5.3, 29.57], [2.17, 5.29, 27.45], [0.02, 5.3, 27.43], [0.02, 5.31, 25.44], [2.18, 5.33, 25.3], [0.02, 11.54, 35.75], [2.18, 11.54, 35.94], [2.18, 11.54, 33.75], [0.02, 11.54, 33.77], [0.02, 11.54, 31.67], [2.18, 11.54, 31.64], [2.17, 11.54, 29.5], [0.02, 11.54, 29.55], [0.01, 11.55, 27.41], [2.17, 11.53, 27.39], [2.17, 11.53, 25.32], [0.02, 11.54, 25.26], [2.18, 9.46, 35.75], [0.02, 9.46, 35.94], [0.02, 9.46, 33.75], [2.18, 9.46, 33.77], [2.18, 9.46, 31.67], [0.02, 9.46, 31.64], [0.02, 9.47, 29.51], [2.18, 9.46, 29.56], [2.17, 9.47, 27.44], [0.02, 9.46, 27.41], [0.02, 9.45, 25.41], [2.17, 9.44, 25.29], [0.02, 15.69, 35.75], [2.18, 15.69, 35.94], [2.18, 15.69, 33.75], [0.02, 15.69, 33.77], [0.02, 15.69, 31.67], [2.18, 15.69, 31.64], [2.17, 15.69, 29.53], [0.02, 15.69, 29.57], [0.02, 15.68, 27.47], [2.18, 15.68, 27.44], [2.17, 15.69, 25.45], [0.02, 15.72, 25.35], [2.18, 13.61, 35.75], [0.02, 13.61, 35.94], [0.02, 13.61, 33.75], [2.18, 13.61, 33.77], [2.18, 13.61, 31.67], [0.02, 13.61, 31.64], [0.02, 13.61, 29.51], [2.18, 13.61, 29.56], [2.17, 13.59, 27.42], [0.01, 13.61, 27.4], [0.02, 13.63, 25.37], [2.17, 13.62, 25.28]], "relaxed_positions_A": [[0.0, 2.49, 7.26], [2.16, 1.25, 8.94], [0.0, 0.0, 10.9], [0.0, 2.49, 12.82], [2.16, 1.25, 14.51], [0.0, 0.0, 17.06], [0.0, 2.5, 18.59], [2.16, 1.24, 20.79], [0.0, 0.15, 22.42], [2.16, 6.23, 7.26], [0.0, 4.99, 8.94], [2.16, 3.74, 10.9], [2.16, 6.23, 12.82], [0.0, 4.98, 14.51], [2.16, 3.74, 17.06], [2.16, 6.22, 18.58], [0.0, 4.97, 20.96], [2.16, 3.62, 22.38], [0.0, 9.97, 7.26], [2.16, 8.73, 8.94], [0.0, 7.48, 10.9], [0.0, 9.97, 12.82], [2.16, 8.72, 14.51], [0.0, 7.48, 17.06], [0.0, 9.96, 18.57], [2.16, 8.7, 20.77], [-0.0, 7.56, 22.36], [2.16, 13.71, 7.26], [0.0, 12.46, 8.94], [2.16, 11.21, 10.9], [2.16, 13.7, 12.82], [0.0, 12.46, 14.51], [2.16, 11.21, 17.06], [2.16, 13.71, 18.59], [0.0, 12.37, 20.77], [2.16, 11.16, 22.3], [0.0, 17.44, 7.26], [2.16, 16.2, 8.94], [0.0, 14.95, 10.9], [0.0, 17.44, 12.82], [2.16, 16.2, 14.51], [0.0, 14.95, 17.06], [-0.0, 17.42, 18.59], [2.16, 16.14, 21.14], [0.01, 14.67, 22.46], [2.18, 17.76, 35.76], [0.02, 17.77, 35.95], [0.02, 17.76, 33.76], [2.18, 17.76, 33.78], [2.17, 17.77, 31.68], [0.02, 17.77, 31.65], [0.02, 17.77, 29.54], [2.17, 17.77, 29.59], [2.17, 17.78, 27.48], [0.02, 17.77, 27.44], [0.02, 17.77, 25.47], [2.17, 17.74, 25.37], [0.02, 3.23, 35.76], [2.18, 3.23, 35.95], [2.17, 3.23, 33.76], [0.02, 3.23, 33.78], [0.02, 3.23, 31.68], [2.18, 3.23, 31.65], [2.17, 3.23, 29.53], [0.02, 3.23, 29.57], [0.02, 3.21, 27.45], [2.17, 3.23, 27.42], [2.17, 3.24, 25.37], [0.02, 3.24, 25.32], [2.18, 1.15, 35.76], [0.02, 1.15, 35.95], [0.02, 1.15, 33.76], [2.18, 1.15, 33.78], [2.17, 1.16, 31.68], [0.02, 1.15, 31.65], [0.02, 1.15, 29.53], [2.17, 1.15, 29.58], [2.17, 1.18, 27.46], [0.02, 1.16, 27.42], [0.02, 1.14, 25.38], [2.17, 1.15, 25.32], [0.02, 7.38, 35.76], [2.18, 7.38, 35.95], [2.17, 7.38, 33.76], [0.02, 7.38, 33.78], [0.02, 7.38, 31.68], [2.18, 7.38, 31.65], [2.17, 7.38, 29.54], [0.02, 7.38, 29.59], [0.02, 7.39, 27.49], [2.17, 7.38, 27.44], [2.17, 7.38, 25.46], [0.02, 7.37, 25.4], [2.18, 5.31, 35.76], [0.02, 5.31, 35.95], [0.02, 5.31, 33.76], [2.18, 5.31, 33.78], [2.17, 5.31, 31.68], [0.02, 5.31, 31.65], [0.02, 5.31, 29.54], [2.17, 5.31, 29.58], [2.17, 5.29, 27.47], [0.02, 5.3, 27.44], [0.02, 5.32, 25.46], [2.17, 5.33, 25.33], [0.02, 11.53, 35.76], [2.18, 11.54, 35.95], [2.17, 11.54, 33.76], [0.02, 11.54, 33.78], [0.02, 11.54, 31.68], [2.18, 11.54, 31.65], [2.17, 11.54, 29.53], [0.02, 11.54, 29.57], [0.02, 11.55, 27.44], [2.17, 11.54, 27.41], [2.17, 11.53, 25.36], [0.02, 11.54, 25.3], [2.18, 9.46, 35.76], [0.02, 9.46, 35.95], [0.02, 9.46, 33.76], [2.18, 9.46, 33.78], [2.17, 9.46, 31.68], [0.02, 9.46, 31.65], [0.02, 9.46, 29.53], [2.17, 9.46, 29.58], [2.17, 9.48, 27.47], [0.02, 9.47, 27.42], [0.02, 9.45, 25.43], [2.17, 9.44, 25.33], [0.02, 15.69, 35.76], [2.18, 15.69, 35.95], [2.17, 15.69, 33.76], [0.02, 15.69, 33.78], [0.02, 15.69, 31.68], [2.18, 15.69, 31.65], [2.17, 15.69, 29.54], [0.02, 15.69, 29.59], [0.02, 15.68, 27.48], [2.17, 15.69, 27.44], [2.17, 15.7, 25.47], [0.02, 15.72, 25.37], [2.18, 13.61, 35.76], [0.02, 13.61, 35.95], [0.02, 13.61, 33.76], [2.18, 13.61, 33.78], [2.17, 13.61, 31.68], [0.02, 13.61, 31.65], [0.02, 13.62, 29.53], [2.17, 13.61, 29.57], [2.17, 13.59, 27.45], [0.02, 13.61, 27.42], [0.02, 13.64, 25.39], [2.17, 13.62, 25.31]], "largest_force_eV_per_A": 0.022}, "notes_on_the_results": {"warnings": ["Sb₂Te has few states at its Fermi level, which its faces, strain or doping can therefore move, and it's calculated without spin–orbit coupling. On this k-mesh its slab shows a gap of 0.17 eV, within which that level is unsure, and the standard errors allow half of it."]}, "run_times": ["structure search with the learned potential PET-MAD and D3 (153 atoms): 151 s on 16 vCPUs (AMD EPYC).", "r²SCAN+rVV10 relaxation of a slab in our DFT code, 5 runs (45 to 153 atoms): 30 to 643 s each on 16 vCPUs (AMD EPYC, Intel Xeon).", "r²SCAN+rVV10 single point of a slab in our DFT code, 2 runs (153 atoms): 534 to 1,074 s each on 60 vCPUs (AMD EPYC, Intel Xeon).", "r²SCAN+rVV10 single point of a slab in our DFT code, 3 runs (45 to 108 atoms): 103 to 240 s each on 16 vCPUs (AMD EPYC, Intel Xeon)."]}